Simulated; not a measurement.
{"formula": "AgF", "space_group": "Fm-3m", "property": "relaxed structure and ground state", "method": {"name": "vdW-DF2", "program": "VASP 6.6.1", "in_general": "The crystal is relaxed with density functional theory in VASP, a plane-wave PAW code, using vdW-DF2, a nonlocal van der Waals functional, with spin. DFT starts from a learned potential's guess (PET-MAD or PET-OMat) where that lies near the starting structure, and from the starting structure too where the guess goes far. A few collinear magnetic orders are tried wherever a moment survives, and the relaxation keeps the starting symmetry unless such an order lowers it. All this is at 0 K, for perfectly ordered crystals, without zero-point energy, spin–orbit coupling or a Hubbard U. VASP gives the energies, forces and stresses, and our own optimiser moves the atoms and the cell, with the stress corrected for the finite cutoff."}, "structure": {"cell": {"a": 5.119}, "sites": [["Ag", "4a", 0, 0, 0], ["F", "4b", 0.5, 0.5, 0.5]], "relaxed_in": "vdW-DF2", "starting_structure": "a measured one from the Crystallography Open Database", "before_relaxation": {"space_group": "Fm-3m", "cell": {"a": 4.92}, "sites": [["Ag", "4a", 0, 0, 0], ["F", "4b", 0.5, 0.5, 0.5]]}}, "values": {"volume_Å3_per_atom": 16.76, "density_g_per_cm3": 6.28, "formation_energy_eV_per_atom": -1.257, "band_gap_eV": 0.0, "magnetic_order": "none"}, "measured": ["Measured at an unlisted temperature: a = 4.920 Å (Wyckoff, Crystal Structures, volume 1, 1963; COD 9008598). The relaxed volume is 12.6% larger."], "notes_on_the_results": {"notes": ["Relaxed AgF: space group Fm-3m, 2 atoms in the primitive cell, 16.76 Å³ per atom, 6.28 g/cm³", "Neighbours: Ag has 6 F at 2.56 Å [AgF₆ octahedron]. F has 6 Ag at 2.56 Å. The shortest Ag–Ag distance is 3.62 Å.", "Formation energy: −1.257 eV per atom, from fcc Ag (space group Fm-3m) and F₂ molecules.", "Magnetism: no moments. No lower state came from starting with parallel or opposed spins.", "Band gap (vdW-DF2): none, as the valence and conduction bands overlap, by at least 0.16 eV. The density of states at the Fermi level, averaged over about 0.1 eV, is 0.11 per eV per atom."]}, "run_times": {"this_calculation": ["VASP, vdW-DF2 single point, 7 runs (light settings): from 9 s (2 atoms, 432 k-points) to 46 s (4 atoms, 256 k-points, spin-polarised) on 16 vCPUs, summing to 2.3 min.", "The learned potential PET-OMat, finite-difference Hessian to precondition DFT's relaxation, 2 runs (2 atoms): 7 to 10 s each on 4 vCPUs (AMD EPYC).", "VASP, vdW-DF2 relaxation, 2 runs (2 atoms, 3 steps): 42 s (11×11×11 k-mesh) and 44 s (15×15×15 k-mesh) on 16 vCPUs (AMD EPYC).", "VASP, vdW-DF2 single point with band energies (2 atoms, 11×11×11 k-mesh, bands at 520 k-points): 46 s on 16 vCPUs (AMD EPYC).", "Together these used 73 vCPU-minutes."]}}